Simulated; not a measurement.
{"material": "amorphous SiO₂/largely crystalline HfO₂ with an oxide layer of 75% La and 25% Ac", "family": "dipole layers between amorphous silica and largely crystalline hafnia", "design": {"dopant": "Ac", "codopant": "La", "share": 75}, "added_cations_1e14_per_cm2": {"Ac": 1.81, "La": 5.44}, "method": "Learned potentials made this structure. NEP89 quenched the two films, and PET-MAD relaxed them, and then, with every mass set to 25 u, melted the middle of the stack at 5000 K, held it at 3200 K for 4.5 ps, cooled it to 1400 K in 9 ps and then to 100 K, and relaxed it. r²SCAN at 500 eV (PAW, Γ point, dipole correction) then relaxed it for up to 12 steps, towards 0.12 eV/Å. Atoms tagged 0 stayed where the potentials put them, and those tagged 2 moved as one body. The undoped stacks' and crystalline oxides' values were calculated beforehand in the DFT code, with the same PAW files. A threshold shift is the vacuum step of a blank, which is the same stack with a layer of HfO₂, less this stack's.", "check_against_measurements": "This method missed its check: for six elements, differences between mean shifts were 0.32 V off, where 0.25 was allowed and predicting no change gives 0.44. That supports a large change's direction, and not its size. The other quantities are unchecked. No measured shift was compared for Ac.", "limits": "There is no silicon channel, gate metal or fixed charge, and the layer was put at the interface by hand. The potentials have no explicit long-range electrostatics. PET-MAD's energies favour large dipoles more than r²SCAN's do, so it probably exaggerates differences between layers. The slab's free faces can set its gap. The melt's height is fixed by an assumed volume for each oxide, which the added thickness mostly repeats.", "note": "This is one small glass. Its step scatters from glass to glass by 0.6 to 1.2 V, depending on the layer, so only the mean of many is a prediction. A state's shares are as the DFT code divides it among the atoms, and another division would give other shares.", "zero_of_the_shifts": "The blank only adds HfO₂ to HfO₂, which should shift nothing, yet its vacuum step lies 0.26 ± 0.05 V from that of the stack with no layer, for an unknown cause. So the zero of these shifts is unsure by about that much, and those from the blank were mostly more negative than the measured ones.", "threshold_shift_of_all_cells_V": {"mean": -0.598, "standard_error": 0.068, "cells": 128, "mean_from_the_stack_with_no_layer": -0.333}, "r2SCAN": {"vacuum_step_hafnia_less_silica_eV": -1.761, "slab_gap_eV": 4.059, "highest_filled_state_shares": {"O": 0.93, "Si": 0.01, "Hf": 0.03, "La": 0.02, "Ac": 0.01}, "lowest_empty_state_shares": {"O": 0.4, "Si": 0.0, "Hf": 0.6, "La": 0.0, "Ac": 0.0}, "threshold_shift_V": 0.379, "largest_force_left_eV_per_angstrom": 0.101, "dopants": {"Ac": {"effective_coordination_number": 4.53, "oxygen_bond_angstrom": 2.437, "share_of_its_oxygens_on_Si": 0.78, "share_of_its_oxygens_on_Hf": 0.22}, "La": {"effective_coordination_number": 5.5, "oxygen_bond_angstrom": 2.428, "share_of_its_oxygens_on_Si": 0.62, "share_of_its_oxygens_on_Hf": 0.38}}, "Si_O_Si_bridges": 39, "oxygens_on_one_Si": 18, "O_O_bonds": 0}, "structure_from_the_learned_potentials": {"cell_angstrom": [10.5, 10.5, 30.0], "elements": "O O O O O O O O Si O Si O O O Si O Si O O Si O Si O O Si Si Si O O O Si O O O Si O Si O O O Si O O O O O O O O Si Si Si Si O Si O O O O Si O O Si O Si O Si O O O Si Si Hf O O Hf Hf O O O O Hf O O O O O Hf O Hf O O O O Hf O O Hf O Hf O Hf O O O O O O Hf O O O O Hf Hf Hf O Hf O O Hf O O O Hf O Hf O O O Hf Hf O O Hf O Hf O O O Hf O Hf O O O La Ac O La O O O O La La O Ac O La O O La O", "tags": "00101010110110110010100000011110010101010110100010100010111100111010101121212222121221211112112121121212221122221211212211212212212211211112121111111111111111111111", "positions_angstrom": [[5.346, 7.885, 5.762], [6.791, 5.822, 6.162], [6.622, 8.643, 9.783], [0.037, 2.566, 6.978], [8.932, 5.689, 12.472], [3.437, 4.273, 8.397], [3.291, 4.905, 13.657], [1.665, 0.792, 6.01], [2.665, 0.087, 12.598], [6.135, 0.727, 10.455], [1.586, 2.216, 6.772], [9.876, 4.904, 10.103], [9.986, 9.923, 12.804], [2.336, 8.826, 7.508], [7.151, 10.248, 9.644], [1.785, 3.158, 10.365], [7.77, 0.373, 6.61], [4.191, 5.452, 6.138], [7.25, 4.964, 10.123], [1.474, 7.513, 7.984], [5.424, 2.871, 12.152], [8.383, 5.905, 6.432], [7.542, 0.557, 8.206], [5.347, 9.317, 7.958], [9.937, 8.491, 6.222], [5.214, 8.133, 9.073], [2.143, 9.734, 6.147], [0.004, 3.459, 12.244], [6.74, 7.071, 14.005], [4.095, 8.265, 10.161], [9.285, 0.356, 11.695], [5.153, 6.782, 8.157], [8.458, 3.424, 8.297], [1.74, 1.477, 12.538], [2.932, 2.97, 9.212], [4.133, 0.613, 12.138], [5.375, 6.476, 6.56], [0.23, 4.421, 17.126], [8.534, 5.994, 8.057], [3.084, 7.017, 12.05], [9.028, 3.075, 6.799], [6.782, 1.346, 14.824], [2.181, 9.422, 11.533], [8.937, 9.77, 6.311], [1.602, 6.79, 14.415], [9.098, 7.178, 5.685], [3.725, 9.862, 5.706], [1.899, 6.135, 7.205], [8.493, 10.083, 10.532], [8.52, 4.809, 9.167], [6.856, 6.561, 15.542], [2.922, 4.879, 6.966], [5.168, 9.394, 6.33], [10.449, 7.977, 7.676], [3.302, 1.893, 17.163], [0.84, 8.941, 5.443], [6.084, 5.118, 15.797], [10.339, 1.285, 10.835], [8.225, 1.366, 12.466], [0.875, 2.348, 11.442], [6.382, 10.398, 5.896], [2.355, 1.893, 8.158], [2.661, 8.026, 10.84], [4.173, 2.283, 9.952], [7.878, 2.096, 13.863], [8.192, 1.866, 6.102], [5.013, 1.644, 11.181], [2.261, 3.598, 6.174], [1.711, 7.451, 9.63], [8.988, 4.465, 5.947], [2.286, 6.057, 13.122], [10.155, 4.962, 11.703], [3.878, 2.387, 24.132], [9.648, 0.555, 17.226], [2.59, 4.14, 24.502], [5.084, 7.267, 18.319], [1.213, 4.139, 23.032], [0.091, 9.389, 22.736], [7.871, 5.882, 22.542], [7.865, 9.384, 22.541], [6.488, 5.728, 18.902], [3.875, 9.387, 24.133], [4.05, 7.448, 20.295], [5.344, 5.888, 22.734], [5.029, 7.637, 24.553], [6.617, 4.122, 20.868], [2.617, 9.387, 22.55], [5.267, 4.057, 19.284], [9.586, 9.043, 19.332], [0.024, 4.231, 19.223], [6.363, 2.38, 18.866], [7.835, 7.636, 24.494], [6.654, 0.673, 20.861], [4.592, 0.864, 17.018], [1.212, 7.64, 23.034], [9.174, 0.855, 20.246], [2.584, 0.637, 24.504], [2.934, 9.276, 20.4], [1.488, 7.639, 20.806], [3.881, 5.887, 24.13], [8.816, 3.204, 18.598], [6.464, 4.139, 23.027], [8.493, 6.27, 15.683], [10.276, 7.64, 24.557], [5.031, 4.138, 24.555], [2.587, 7.64, 24.506], [1.003, 7.638, 17.019], [1.431, 4.132, 20.9], [9.124, 9.387, 24.125], [2.621, 5.891, 22.549], [0.093, 2.389, 22.736], [5.34, 9.389, 22.737], [3.675, 2.498, 18.679], [9.126, 2.388, 24.126], [5.328, 0.588, 19.031], [0.171, 0.483, 18.894], [5.027, 0.638, 24.557], [2.529, 2.307, 20.471], [7.834, 0.64, 24.49], [10.274, 0.638, 24.554], [0.436, 7.596, 18.902], [1.638, 9.438, 18.83], [7.837, 4.14, 24.503], [7.146, 7.699, 20.788], [6.457, 0.639, 23.025], [7.867, 2.396, 22.542], [7.959, 9.574, 20.39], [0.096, 5.89, 22.741], [10.278, 4.137, 24.556], [1.46, 0.551, 20.893], [1.21, 0.639, 23.032], [9.125, 5.886, 24.128], [2.51, 10.135, 14.149], [9.306, 9.262, 15.276], [6.46, 7.639, 23.024], [4.312, 9.245, 18.645], [2.849, 5.796, 20.444], [3.992, 5.47, 18.577], [0.96, 2.374, 19.133], [2.619, 2.385, 22.55], [7.888, 5.807, 20.415], [5.341, 2.389, 22.737], [7.986, 2.495, 20.332], [9.439, 6.198, 19.214], [6.909, 9.858, 18.669], [1.497, 5.781, 18.949], [9.731, 7.504, 13.979], [8.551, 3.974, 16.356], [3.838, 7.265, 16.802], [2.784, 9.188, 16.548], [7.342, 3.637, 13.803], [9.168, 4.153, 20.819], [3.934, 0.603, 20.472], [3.944, 4.028, 20.741], [0.277, 0.554, 14.97], [2.208, 5.502, 16.524], [6.477, 7.695, 16.712], [6.539, 5.36, 12.204], [0.959, 5.808, 12.159], [7.587, 10.016, 16.381], [9.256, 2.207, 14.761], [3.312, 3.157, 16.169], [4.932, 3.239, 14.474], [1.961, 0.989, 17.0]]}, "structure_after_r2SCAN": {"cell_angstrom": [10.5, 10.5, 30.0], "elements": "O O O O O O O O Si O Si O O O Si O Si O O Si O Si O O Si Si Si O O O Si O O O Si O Si O O O Si O O O O O O O O Si Si Si Si O Si O O O O Si O O Si O Si O Si O O O Si Si Hf O O Hf Hf O O O O Hf O O O O O Hf O Hf O O O O Hf O O Hf O Hf O Hf O O O O O O Hf O O O O Hf Hf Hf O Hf O O Hf O O O Hf O Hf O O O Hf Hf O O Hf O Hf O O O Hf O Hf O O O La Ac O La O O O O La La O Ac O La O O La O", "tags": "00101010110110110010100000011110010101010110100010100010111100111010101121212222121221211112112121121212221122221211212211212212212211211112121111111111111111111111", "positions_angstrom": [[5.346, 7.885, 5.762], [6.791, 5.822, 6.162], [6.635, 8.59, 9.765], [0.037, 2.566, 6.978], [9.051, 5.778, 12.378], [3.437, 4.273, 8.397], [3.344, 4.93, 13.482], [1.665, 0.792, 6.01], [2.617, 0.093, 12.484], [6.128, 0.636, 10.424], [1.586, 2.216, 6.772], [9.914, 4.889, 10.014], [10.026, 9.944, 12.674], [2.336, 8.826, 7.508], [7.161, 10.198, 9.603], [1.806, 3.185, 10.361], [7.77, 0.373, 6.61], [4.191, 5.452, 6.138], [7.264, 4.962, 10.124], [1.474, 7.513, 7.984], [5.421, 2.814, 12.046], [8.383, 5.905, 6.432], [7.542, 0.557, 8.206], [5.347, 9.317, 7.958], [9.937, 8.491, 6.222], [5.214, 8.133, 9.073], [2.143, 9.734, 6.147], [-0.047, 3.448, 12.173], [6.973, 7.426, 13.87], [4.082, 8.33, 10.123], [9.32, 0.337, 11.546], [5.153, 6.782, 8.157], [8.458, 3.424, 8.297], [1.716, 1.497, 12.486], [2.932, 2.97, 9.212], [4.107, 0.582, 12.074], [5.375, 6.476, 6.56], [0.163, 4.316, 16.84], [8.534, 5.994, 8.057], [3.093, 7.152, 12.034], [9.028, 3.075, 6.799], [6.77, 1.448, 14.588], [2.109, 9.501, 11.369], [8.937, 9.77, 6.311], [1.533, 6.7, 14.224], [9.098, 7.178, 5.685], [3.725, 9.862, 5.706], [1.899, 6.135, 7.205], [8.546, 10.011, 10.411], [8.52, 4.809, 9.167], [6.914, 6.701, 15.331], [2.922, 4.879, 6.966], [5.168, 9.394, 6.33], [10.449, 7.977, 7.676], [3.242, 1.827, 16.85], [0.84, 8.941, 5.443], [6.093, 5.27, 15.319], [10.375, 1.283, 10.706], [8.21, 1.338, 12.241], [0.855, 2.359, 11.378], [6.382, 10.398, 5.896], [2.355, 1.893, 8.158], [2.642, 8.087, 10.781], [4.172, 2.219, 9.881], [7.882, 2.144, 13.589], [8.192, 1.866, 6.102], [5.007, 1.58, 11.103], [2.261, 3.598, 6.174], [1.71, 7.437, 9.611], [8.988, 4.465, 5.947], [2.309, 6.044, 12.95], [10.208, 4.964, 11.602], [3.751, 2.322, 23.798], [9.534, 0.638, 17.005], [2.462, 4.075, 24.168], [5.002, 7.21, 18.032], [1.086, 4.074, 22.698], [-0.037, 9.324, 22.401], [7.743, 5.817, 22.207], [7.738, 9.319, 22.206], [6.395, 5.625, 18.553], [3.748, 9.322, 23.798], [3.926, 7.386, 19.998], [5.216, 5.823, 22.4], [4.902, 7.572, 24.219], [6.494, 4.062, 20.55], [2.489, 9.322, 22.215], [5.146, 3.987, 18.988], [9.472, 8.988, 19.028], [-0.08, 4.176, 18.914], [6.245, 2.327, 18.546], [7.707, 7.571, 24.159], [6.511, 0.603, 20.544], [4.54, 0.82, 16.702], [1.085, 7.575, 22.7], [9.043, 0.792, 19.979], [2.457, 0.572, 24.169], [2.813, 9.212, 20.073], [1.362, 7.576, 20.485], [3.753, 5.822, 23.796], [8.695, 3.172, 18.319], [6.337, 4.074, 22.693], [8.506, 6.345, 15.593], [10.148, 7.575, 24.223], [4.904, 4.073, 24.22], [2.459, 7.575, 24.171], [0.887, 7.585, 16.694], [1.314, 4.088, 20.579], [8.996, 9.322, 23.79], [2.493, 5.826, 22.214], [-0.034, 2.324, 22.402], [5.212, 9.324, 22.403], [3.57, 2.452, 18.363], [8.998, 2.323, 23.791], [5.218, 0.525, 18.735], [0.049, 0.42, 18.642], [4.899, 0.574, 24.222], [2.42, 2.248, 20.144], [7.706, 0.575, 24.155], [10.146, 0.573, 24.219], [0.313, 7.536, 18.562], [1.521, 9.363, 18.514], [7.709, 4.076, 24.168], [7.013, 7.63, 20.442], [6.329, 0.574, 22.69], [7.74, 2.331, 22.207], [7.839, 9.514, 20.053], [-0.031, 5.825, 22.406], [10.151, 4.072, 24.221], [1.336, 0.48, 20.574], [1.083, 0.574, 22.698], [8.998, 5.821, 23.793], [2.449, 10.068, 14.001], [9.285, 9.349, 15.14], [6.332, 7.574, 22.689], [4.22, 9.185, 18.36], [2.732, 5.736, 20.117], [3.889, 5.405, 18.286], [0.847, 2.315, 18.853], [2.491, 2.32, 22.216], [7.776, 5.74, 20.071], [5.214, 2.324, 22.402], [7.867, 2.44, 20.009], [9.329, 6.135, 18.898], [6.814, 9.84, 18.353], [1.388, 5.735, 18.624], [9.715, 7.598, 13.862], [8.434, 3.979, 16.081], [3.781, 7.19, 16.513], [2.701, 9.093, 16.243], [7.393, 3.69, 13.518], [9.051, 4.095, 20.526], [3.798, 0.554, 20.154], [3.822, 3.959, 20.447], [0.249, 0.64, 14.835], [2.126, 5.409, 16.231], [6.411, 7.735, 16.525], [6.587, 5.571, 12.174], [1.121, 5.688, 11.887], [7.471, 10.069, 16.062], [9.244, 2.242, 14.496], [3.232, 3.083, 15.85], [4.947, 3.254, 14.226], [1.907, 0.92, 16.74]]}, "run_times": ["melt and quench of 2 cells with the learned potential PET-MAD, 64 runs (164 atoms): 1,995 to 6,386 s each on 4 vCPUs (AMD EPYC, Intel Xeon).", "r²SCAN relaxation, 128 runs (164 atoms): 280 to 3,078 s each on 16 vCPUs (AMD EPYC, Intel Xeon).", "HSE06 single point, 4 runs (164 atoms): 790 to 1,304 s each on 16 vCPUs (AMD EPYC, Intel Xeon)."]}